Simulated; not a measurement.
{"formula": "RbCrCl3", "space_group": "C2/c", "property": "lattice thermal conductivity", "of": {"temperature_K": 600}, "method": {"name": "the phonons' Boltzmann equation with three-phonon, four-phonon and isotope scattering but none by spins, and wave-like tunnelling between branches, on forces from r²SCAN+U+rVV10", "program": "The DFT code, phono3py 4.13 and FourPhonon 1.3, with our own scripts for the force constants", "known_error": "In our tests near 300 K, some in PBEsol, crystals that were too anharmonic for this method or had imaginary modes came out at 0.3 to 4 times the measured value."}, "notes": ["The crystal is taken as perfectly ordered, and any mixing of its elements on one kind of site, as in a solid solution, would usually lower the conductivity, and greatly if their masses differ widely.", "The forces are those of the ferrimagnetic state that was calculated, at 0 K. Heat that the spins carry is left out, and so is their scattering of phonons. That scattering would lower the lattice's part, above all where the spins are disordered. In our test at 300 K, MnF₂, MnO and MnTe, and NiO and Fe₂O₃ with a U, came out at 0.7 to 1.4 times their measured conductivities, but Cr₂O₃ at 3.4 times.", "An element's sites are numbered in the order in which the structure lists them.", "Wavevectors q are in the reciprocal axes of the conventional cell.", "The remaining notes are on the crystal's structure and ground state.", "In our tests on five chlorides and bromides, the gap in r²SCAN with a U was up to 1.5 eV too narrow.", "r²SCAN+U+rVV10 can choose the wrong magnetic order, or give one to a crystal that really has none."], "caution": "Some of these results are doubtful; see the notes after them.", "values": {"conductivity_W_per_m_K": null}, "structure": {"cell": {"a": 12.089, "b": 6.941, "c": 12.392, "beta": 93.18}, "sites": [["Rb", "8f", 0.166, 0.4816, 0.3712], ["Cr", "4a", 0, 0, 0], ["Cr", "4e", 0, 0.9653, 0.25], ["Cl", "8f", 0.0789, 0.2137, 0.1399], ["Cl", "8f", 0.0842, 0.2738, 0.6428], ["Cl", "8f", 0.1674, 0.0145, 0.9073]], "relaxed_in": "r²SCAN+U+rVV10 (U = 1 eV on Cr)", "starting_structure": "a calculated one from the Materials Project"}, "ground_state": {"method": "r²SCAN+U+rVV10", "program": "dft", "energy_above_hull_meV_per_atom": 0, "magnetic_order": "ferrimagnetic"}, "notes_on_the_results": {"notes": ["The conductivity isn't settled, since in displacements as large as thermal motion's at 600 K the cubic forces are 34.0% of the harmonic ones, and we trust force constants of the lattice at rest only up to 30%. The fitted force constants give no imaginary phonon.", "Its phonons' widths are on average 18.8% of their frequencies, counting none as over 100%, where we trust this perturbation theory only up to 8%. Without four-phonon scattering, whose calculated rates are unsure once they are so high, the mean width would be 11.8%. The solution itself came to 0.39 W/(m K), as a mean over directions. That and the figures below may be far off, and count as no values. In our tests, crystals that were too anharmonic mostly came out at 0.4 to 0.9 times their measured conductivities, but CuI at 4 times. The force constants were fitted to the forces in 70 randomly displaced supercells, with Born charges found by perturbation theory with PBEsol+U, on the crystal as relaxed in that, with a U of 2.8 eV on Cr.", "By direction, the solution came to 0.33 W/(m K) along a, 0.30 along b and 0.55 along c, and its principal values are 0.30, 0.32 and 0.56. The lowest lies along b.", "The heat capacity is 1.57 MJ/(m³ K). In displacements as large as classical thermal motion's, the cubic forces are 34% of the harmonic ones. The strongest bonds set that figure, which says little of a loosely held atom. Over all the modes, most of which carry little heat, the phonons' widths are on average 18.8% of their frequencies, and would be 11.8% without four-phonon scattering. Four-phonon collisions make 28% of the scattering of those that carry the heat.", "Half of the heat is carried by phonons below 29 cm⁻¹, and nine tenths below 107, in a spectrum that reaches 337 and whose widest gap runs from 220 to 237. Half is carried by free paths of over 2.3 nm, in modes that hold 0.95% of the heat capacity. Half is carried by phonons that are faster than 1.8 km/s, and half by those that live longer than 1.4 ps. These medians follow whichever modes still carry the heat, so more scattering can raise them.", "By frequency, in steps of 25 cm⁻¹ from zero, the shares of the heat are 42, 32, 11, 4, 1, 2, 1, 0, 1 and 1%, with 4% above 250. By branch, counted from the lowest at each wavevector, the first 6 carry 22, 20, 16, 7, 4 and 3%, and the other 54 together 28%.", "These are the 8 modes with the largest shares of the heat on this mesh of 350 wavevectors, each with its number of equivalent wavevectors, its frequency, speed and lifetime, and their joint share: branch 3 at q = (1/5, 0, 0), ×2, 19 cm⁻¹, 3.3 km/s, 5.4 ps, 2.9%; branch 1 at q = (1/5, 0, 0), ×2, 8 cm⁻¹, 2.4 km/s, 9.2 ps, 2.7%; branch 3 at q = (0, 1/7, 0), ×2, 24 cm⁻¹, 3.4 km/s, 3.6 ps, 2.6%; branch 2 at q = (1/5, 0, −1/5), ×2, 15 cm⁻¹, 2.8 km/s, 7.2 ps, 2.5%; branch 3 at q = (0, 0, 1/5), ×2, 20 cm⁻¹, 3.6 km/s, 4.0 ps, 2.4%; branch 1 at q = (1/5, 1/7, −1/5), ×4, 17 cm⁻¹, 2.5 km/s, 3.6 ps, 1.9%; branch 2 at q = (0, 0, 1/5), ×2, 7 cm⁻¹, 1.7 km/s, 12 ps, 1.8%; branch 2 at q = (0, 1/7, 1/5), ×4, 19 cm⁻¹, 2.3 km/s, 3.2 ps, 1.6%. The modes nearest Γ also stand for the longer waves that the mesh misses, so their shares, and those of the lowest frequencies, depend on the mesh. The four-phonon rates are sampled at random, so the lifetime and share of a mode that is scattered mostly that way can be far off.", "It would be 17% higher without four-phonon scattering, the same with one isotope of each element, and the same by relaxation times. Tunnelling between modes gives 60% of it, or 0.24 W/(m K), which is left out of the shares of the heat above. Our own correction for the longest sound waves, which phono3py's mesh samples poorly, gives 5% of the conductivity. In grains of 100 nm, whose walls scatter every phonon, it is 0.38 W/(m K), or 97% as much. That includes 0.24 W/(m K) of tunnelling, which was calculated again with the walls' scattering added to the modes' widths. Of the heat in those grains, tunnelling aside, half is carried below 30 cm⁻¹ and nine tenths below 121, and the lowest three branches carry 56%. With tunnelling, the conductivity within such a grain is 0.32 W/(m K) along a, 0.29 along b and 0.54 along c. Tunnelling isn't calculated again for the mean values without four-phonon scattering and with one isotope of each element, but is held at 0.24 W/(m K).", "By the fitted force constants, the lowest optical mode at Γ is 33 cm⁻¹, with 74% of its kinetic energy on Rb and 19% on Cl (10% on Cl2); and the lowest mode of the waves that double the cell, at q = (0, 0, 1/2), is 16 cm⁻¹, moving the atoms mostly along b, with 46% of its kinetic energy on Cl (16% on Cl2 and 15% on Cl1), 35% on Rb and 20% on Cr (11% on Cr2). Under 40 cm⁻¹ the fit can be off by tens of cm⁻¹, and can hide a weak instability. A mode can be low because its atoms are heavy, so these shares needn't show which atom is held most loosely.", "At 600 K its phonons are strongly damped. Heat then also shifts their frequencies, which is left out, and can change the value by a third or more.", "A separate calculation of its harmonic spectrum, by frozen waves, found no imaginary mode at its own wavevectors.", "The remaining notes are on the crystal's structure and ground state.", "Its opposed Cr moments are equal, as in an antiferromagnet, and it counts as ferrimagnetic only because no symmetry relates their sites."]}, "run_times": {"this_property": ["Drawing of randomly displaced supercells: 1 s on 4 vCPUs (AMD EPYC).", "r²SCAN+U+rVV10 single point, 74 runs (spin-polarised): from 43 s (80 atoms, 3 k-points) to 5.0 min (100 atoms, 2×2×2 k-mesh) on 16 vCPUs, summing to 2.0 h.", "PBEsol+U single point, 4 runs (20 atoms, spin-polarised): from 14 s (15 k-points, light settings) to 26 s (24 k-points) on 4 vCPUs (Intel Xeon), summing to 79 s.", "PBEsol+U single point (20 atoms, 81 k-points, spin-polarised): 34 s on 16 vCPUs (Intel Xeon).", "PBEsol+U search for the lowest filling of the orbitals, 2 runs (20 atoms, 9 k-points, spin-polarised, light settings): 16 to 27 s each on 4 vCPUs (Intel Xeon).", "PBEsol+U relaxation (20 atoms, 24 k-points, spin-polarised, 5 steps): 19 s on 16 vCPUs (Intel Xeon).", "PBEsol+U single point with band energies, 3 runs (20 atoms, 81 k-points, spin-polarised): from 25 s (bands at 15 k-points) to 73 s (bands at 57 k-points) on 16 vCPUs (Intel Xeon), summing to 2.3 min.", "PBEsol+U DFPT permittivity and Born charges with their ground state (20 atoms, 36 k-points, further k-points of its own for the field's response, spin-polarised): 89 s on 16 vCPUs (Intel Xeon).", "phono3py and FourPhonon, phonon Boltzmann transport with three-phonon scattering and randomly sampled four-phonon processes, after a fit of force constants to given forces (20 atoms, 350 three-phonon q-points): 6.2 min on 16 vCPUs (AMD EPYC).", "Together these used 35 vCPU-hours."]}}